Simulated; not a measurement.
{"formula": "C38H38O4", "space_group": "P-1", "property": "relaxed structure and formation energy", "method": {"name": "r²SCAN+rVV10", "program": "dft", "known_error": "On molecular and organic crystals with hydrogen in our tests, none with a Hubbard U, it put 14 formation energies 0.1 eV per atom below their measured enthalpies, and made volumes 5% too small, on average. Its competing phases and elements may have used any of our builds. Put on one zero, their energies agreed within 0.13 meV per atom in nine of ten, but about one magnetic run in fifty ended in another state."}, "notes": ["The hull is built from a list of measured and predicted phases of these elements, in the same method. Most of those were relaxed by a learned potential and then loosely by DFT, which in a few left the potential's cell as it was.", "The formation energy leaves out zero-point energy, which matters with so much hydrogen.", "The cohesive energy is relative to free atoms, and not to free molecules.", "An organic compound can lie far above the hull and still keep, since its bonds change only over high barriers.", "The groups are judged by their atoms' distances, and leave out bonds to metals.", "A label such as C1 counts that element's sites, in the structure's order.", "The formation energy is relative to graphite, H₂ molecules and O₂ molecules.", "Our list of phases has no other structure of this formula, so none was compared.", "In a crystal of molecules, the gap in r²SCAN+rVV10 was typically 35 to 45% narrower than by G₀W₀ in our tests."], "values": {"formation_energy_eV_per_atom": -0.137, "energy_above_hull_meV_per_atom": 144, "cohesive_energy_eV_per_atom": 5.05, "band_gap_eV": 3.19, "gap_is_direct": false, "least_direct_gap_eV": 3.35, "density_g_per_cm3": 1.31, "volume_Å3_per_atom": 8.86, "magnetic_order": "none", "covalent_groups_of_non_metals_per_formula_unit": {"C32H22O2": 1, "C3H8O": 2}, "dimensions_of_bonding": 0, "is_polar": false, "nearest_neighbours_Å": {"H–O": 0.98, "C–H": 1.08, "C–C": 1.38, "C–O": 1.42}, "neighbours": {"C1, C2, C3, C4, C7, C10, C11, C15, C16 and C18": "1 H at 1.08 to 1.09 Å and 2 C at 1.38 to 1.40 Å (C–C–C 118 to 121°)", "C5, C6, C9, C14 and C17": "3 C at 1.38 to 1.53 Å", "C8": "1 O at 1.42 Å and 3 C (1 at 1.52 and 2 at 1.53 Å)", "C12 and C19": "3 H at 1.09 Å and 1 C at 1.51 to 1.52 Å", "C13": "1 H at 1.10 Å, 1 O at 1.44 Å and 2 C at 1.51 and 1.52 Å", "H1, H2, H3, H5, H6, H8, H9, H10, H11, H12, H13, H14, H15, H16, H17, H18 and H19": "1 C at 1.08 to 1.10 Å", "H4": "1 O at 0.98 Å, facing 1 O at 1.83 Å (O–H···O 164°)", "H7": "1 O at 0.99 Å, facing 1 O at 1.71 Å (O–H···O 167°)", "O1 and O2": "1 H at 0.98 to 0.99 Å and 1 C at 1.42 to 1.44 Å"}, "lowest_mixture_of_other_formulas": [{"formula": "CH4", "space_group": "I-43m", "share_of_atoms": 0.469, "formation_energy_eV_per_atom": -0.258, "structure_is_from": "the Materials Project"}, {"formula": "C", "share_of_atoms": 0.381}, {"formula": "H2O", "space_group": "R-3", "share_of_atoms": 0.15, "formation_energy_eV_per_atom": -1.067, "structure_is_from": "the Materials Project"}], "energy_above_that_mixture_meV_per_atom": 144}, "structure": {"cell": {"a": 8.192, "b": 9.054, "c": 10.118, "alpha": 96.92, "beta": 96.01, "gamma": 106.04}, "sites": [["C", "2i", -0.0019, 0.4384, 0.1644], ["C", "2i", -0.0004, 0.8947, 0.3886], ["C", "2i", 0.0067, 0.7127, 0.8163], ["C", "2i", 0.0773, 0.1569, 0.5028], ["C", "2i", 0.0776, 0.0527, 0.3898], ["C", "2i", 0.141, 0.2624, 0.2432], ["C", "2i", 0.1466, 0.562, 0.2076], ["C", "2i", 0.1692, 0.1097, 0.2741], ["C", "2i", 0.2925, 0.3856, 0.2839], ["C", "2i", 0.2951, 0.5368, 0.2688], ["C", "2i", 0.2908, 0.7001, 0.5983], ["C", "2i", 0.3076, 0.3439, 0.9151], ["C", "2i", 0.3576, 0.1944, 0.8953], ["C", "2i", 0.3626, 0.1599, 0.3193], ["C", "2i", 0.3581, 0.8613, 0.6127], ["C", "2i", 0.3959, 0.6071, 0.6268], ["C", "2i", 0.43, 0.3219, 0.3308], ["C", "2i", 0.4666, 0.0674, 0.3467], ["C", "2i", 0.4711, 0.7925, 0.0244], ["H", "2i", 0.0012, 0.8116, 0.3031], ["H", "2i", 0.1154, 0.5408, 0.8849], ["H", "2i", 0.1237, 0.8078, 0.8483], ["H", "2i", 0.1164, 0.0641, 0.8912], ["H", "2i", 0.1359, 0.2806, 0.5053], ["H", "2i", 0.1479, 0.6786, 0.1911], ["H", "2i", 0.1744, 0.0243, 0.0872], ["H", "2i", 0.1545, 0.6469, 0.5656], ["H", "2i", 0.1795, 0.3264, 0.8612], ["H", "2i", 0.2735, 0.9314, 0.5914], ["H", "2i", 0.306, 0.3814, 0.0215], ["H", "2i", 0.3427, 0.4819, 0.6174], ["H", "2i", 0.3621, 0.1616, 0.7877], ["H", "2i", 0.3975, 0.4369, 0.877], ["H", "2i", 0.4108, 0.6332, 0.3022], ["H", "2i", 0.3726, 0.6938, 0.0469], ["H", "2i", 0.4131, 0.9421, 0.3369], ["H", "2i", 0.4322, 0.8973, 0.0482], ["H", "2i", 0.4781, 0.7738, 0.9166], ["O", "2i", 0.1153, 0.9871, 0.1625], ["O", "2i", 0.2307, 0.0701, 0.9357]], "relaxed_in": "r²SCAN+rVV10", "before_relaxation": {"source": "a measured one from the Crystallography Open Database", "space_group": "P-1", "cell": {"a": 8.348, "b": 9.227, "c": 10.369, "alpha": 96.09, "beta": 96.16, "gamma": 106.68}, "sites": [["C", "2i", 0.0012, 0.439, 0.1745], ["C", "2i", 0.002, 0.8998, 0.3924], ["C", "2i", 0.0044, 0.7085, 0.8062], ["C", "2i", 0.0741, 0.1537, 0.5027], ["C", "2i", 0.0768, 0.0552, 0.3932], ["C", "2i", 0.1405, 0.2663, 0.2504], ["C", "2i", 0.1474, 0.5592, 0.2128], ["C", "2i", 0.1684, 0.1159, 0.2804], ["C", "2i", 0.2908, 0.3866, 0.2869], ["C", "2i", 0.2933, 0.5342, 0.2704], ["C", "2i", 0.3001, 0.6974, 0.5981], ["C", "2i", 0.3034, 0.3382, 0.9151], ["C", "2i", 0.3544, 0.1944, 0.902], ["C", "2i", 0.3592, 0.1648, 0.3234], ["C", "2i", 0.3666, 0.8545, 0.6103], ["C", "2i", 0.4018, 0.6073, 0.626], ["C", "2i", 0.4264, 0.3241, 0.3327], ["C", "2i", 0.4617, 0.076, 0.3511], ["C", "2i", 0.4785, 0.7892, 0.0185], ["H", "2i", 0.0031, 0.8309, 0.3204], ["H", "2i", 0.0952, 0.5427, 0.8649], ["H", "2i", 0.1038, 0.7889, 0.831], ["H", "2i", 0.124, 0.063, 0.898], ["H", "2i", 0.1245, 0.2582, 0.5058], ["H", "2i", 0.1483, 0.6576, 0.2], ["H", "2i", 0.173, 0.026, 0.096], ["H", "2i", 0.1851, 0.6518, 0.5705], ["H", "2i", 0.1929, 0.3189, 0.8668], ["H", "2i", 0.2959, 0.9138, 0.5926], ["H", "2i", 0.3017, 0.3707, 0.0059], ["H", "2i", 0.3559, 0.5016, 0.6174], ["H", "2i", 0.3617, 0.1658, 0.8095], ["H", "2i", 0.3831, 0.4169, 0.8811], ["H", "2i", 0.3914, 0.6155, 0.2974], ["H", "2i", 0.3931, 0.7059, 0.0421], ["H", "2i", 0.4164, 0.9704, 0.344], ["H", "2i", 0.4492, 0.882, 0.0355], ["H", "2i", 0.4863, 0.7692, 0.927], ["O", "2i", 0.1131, 0.9966, 0.1703], ["O", "2i", 0.2297, 0.0713, 0.9434]]}}, "measured": ["Measured at an unlisted temperature: a = 8.348 Å, b = 9.227 Å, c = 10.369 Å, α = 96.09°, β = 96.16° and γ = 106.68° (Caira et al., Journal of the Chemical Society, Perkin Transactions 2, 2001; COD 7204952). The relaxed volume is 5.9% smaller. In the measured cell, the relaxed fractional coordinates put every atom but H within 0.12 Å of its measured place, and every H within 0.29 Å. A measured place of H is often rough, above all where it was found with X-rays, which hardly see H and put it too near the atom that it is bonded to."], "notes_on_the_results": {"notes": ["DFT reaches this structure both by itself and after a learned potential has taken the relaxation's first steps. No distortion of lower symmetry was looked for, except any that an order of spins or orbitals brings, so the crystal may be unstable against one.", "Its volume ends 6% smaller than in the measured structure from which it began. The calculation leaves out thermal and zero-point expansion.", "The strongest bonds, judged by their lengths, form separate C₃₂H₂₂O₂ and C₃H₈O groups, and the shortest contact between those is H–O at 1.71 Å. Between atoms other than H it is O–O at 2.68 Å.", "No moments survive from a start with parallel spins.", "The band gap is indirect, from the zone-boundary point k = (0.5, 0, −0.5) to the zone-boundary point k = (0, 0, 0.5). The least direct gap lies at the zone-boundary point k = (0, 0, 0.5). Here k is in the reciprocal axes of the conventional cell."]}, "run_times": {"relaxation_and_ground_state": ["The learned potential PET-MAD, first guess at the structure, which DFT may not use (80 atoms): 73 s on 4 vCPUs (AMD EPYC).", "r²SCAN+rVV10 single point, 2 runs (80 atoms, 18 k-points, spin-polarised): 23 to 24 s each on 16 vCPUs (Intel Xeon).", "r²SCAN+rVV10 relaxation, 4 runs (80 atoms): from 14 s (18 k-points, 2 steps) to 47 s (18 k-points, 14 steps) on 16 vCPUs (AMD EPYC), summing to 1.9 min.", "r²SCAN+rVV10 single point with band energies, 3 runs (80 atoms, 18 k-points): from 12 s (bands at 15 k-points) to 26 s (bands at 66 k-points) on 16 vCPUs (AMD EPYC), summing to 58 s.", "Together these used 64 vCPU-minutes."]}}